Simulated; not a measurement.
{"formula": "CsCdScF6", "space_group": "Imma", "property": "refractive index and optical absorption", "method": {"name": "r²SCAN by independent particles, moved to HSE06's gap, without excitons, local fields, phonons or spin–orbit coupling", "program": "dft", "known_error": "In our tests on 54 crystals with direct gaps over 1.2 eV, it missed the refractive index measured below the gap by 3% on average, while Abbe numbers were about a quarter too high, and absorption near the edge was often only half the measured."}, "notes": ["The onsets rest on HSE06's gap, which is too narrow in such halides, and leave out excitons, which lower a real edge and so take back part of that error. In our tests on five, that gap lay from 1.5 eV under the measured edge of absorption to 0.3 above it.", "The remaining notes are on the crystal's structure and ground state.", "The gap of a halide in r²SCAN is typically 25 to 35% too narrow, by our tests."], "structure": {"cell": {"a": 7.732, "b": 7.875, "c": 10.976}, "sites": [["Cs", "4e", 0, 0.25, 0.6233], ["Cd", "4c", 0.25, 0.25, 0.25], ["Sc", "4a", 0, 0, 0], ["F", "4e", 0, 0.25, 0.3423], ["F", "4e", 0, 0.25, 0.9583], ["F", "16j", 0.1844, 0.0327, 0.1256]], "relaxed_in": "r²SCAN", "starting_structure": "a calculated one from the Alexandria database"}, "values": {"refractive_index_at_long_wavelengths": 1.47, "electronic_permittivity": 2.16, "refractive_index_at_589_nm": 1.48, "refractive_index_at_589_nm_by_polarisation": {"along a": 1.48, "along b": 1.47, "along c": 1.48}, "birefringence_at_long_wavelengths": 0.013, "birefringence_at_589_nm": 0.014, "abbe_number": 74, "onset_of_direct_absorption_at_1_per_μm_eV": 7.68, "onset_above_band_gap_eV": 1.05, "onset_of_direct_absorption_at_10_per_μm_eV": 8.05, "direct_absorption_at_589_nm_per_μm": 0, "efficiency_of_an_ideal_solar_cell_0.5_μm_thick_by_direct_absorption_percent": 0.0}, "ground_state": {"method": "r²SCAN", "program": "dft", "energy_above_hull_meV_per_atom": 20, "magnetic_order": "none"}, "notes_on_the_results": {"notes": ["Every transition is moved up by 1.31 eV, which makes the least direct gap 6.71 eV, as in HSE06. The band gap in HSE06 is 6.63 eV, and without phonons nothing is absorbed between the two.", "The transition across r²SCAN's least direct gap, at Γ, is forbidden or nearly so: its Kane energy 2|p|²/m is under 0.01 eV. The first transition at that point whose mean Kane energy is 1 eV or more lies 1.26 eV higher.", "Direct absorption that is under 1 per μm, but can still matter in a thick piece, begins at the least direct gap of 6.71 eV.", "Some polarisation reaches 1 per μm at 7.65 eV, and at 7.81 eV all of them do, a spread of 0.16 eV. By axis, it is first reached at 7.65 eV along a, 7.67 eV along b and 7.81 eV along c.", "Up to 14 eV, the mean ε₂, smoothed by 0.1 eV, has peaks of 2.2 at 9.7 eV, 1.6 at 10.6 eV and 1.8 at 12.2 eV."]}, "run_times": {"this_property": ["HSE06 single point with band energies (18 atoms, 16 k-points, bands at 3 k-points): 14 s on 16 vCPUs (Intel Xeon).", "r²SCAN single point with independent-particle optics (18 atoms, 48 k-points, 12-point k-mesh for the optics, 158 bands, k·p interpolation between the k-points): 2.0 min on 4 vCPUs (Intel Xeon).", "r²SCAN single point with independent-particle optics (18 atoms, 48 k-points, 1 k-point for the optics, 50 empty bands): 29 s on 4 vCPUs (Intel Xeon).", "Together these used 14 vCPU-minutes."]}}